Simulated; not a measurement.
{"formula": "Ni2P", "space_group": "P-62m", "property": "orbital make-up of the electronic states", "method": {"name": "r²SCAN, with Löwdin's projections of the states", "program": "our DFT code", "known_error": "In our tests on 61 crystals, our DFT code and VASP agreed within 0.05 eV on a centre and 1 point on a share nine times in ten, but another choice of orbitals often changes a share by 10 to 60% of itself, and typically moves a centre by 0.1 eV, or by 0.3 for an early metal's d and 0.7 for a metal's p."}, "notes": ["Our DFT code projects the states on free atoms' orbitals, made orthogonal by Löwdin's method, and our own script averages over energy, so counts and shares are approximate.", "A shell's centre is the mean energy of the middle 80% of its filled states, over all its element's atoms, and its marks are the means around their 10% and 90% points. Its count includes its share of the bonds, so a formally empty shell has one too.", "Energies are from the Fermi level, and states are counted down to −12 eV, or −17 for P 3p. A shell may have gaps between its marks, so its centre is a mean and needn't be a level. Weight in a distant band can pull a mark far out, and the centre too.", "Densities of states are of both spins, and are converged to about 5%, except beside narrow peaks and in dips. Those at the Fermi level are averaged over about 0.1 eV, so beside a steep edge they take in its tail.", "The rest of the states lies in shells that aren't named, such as most elements' outer s, or in no orbital, as between the atoms. Most metals' empty p shells aren't projected on, so their neighbours' counts and shares take in part of that weight.", "The remaining notes are on the crystal's structure and ground state.", "A real form can lie above another if it is made at high pressure or temperature. DFT can also misrank two forms, as r²SCAN puts rutile above anatase, and hcp Co above bcc."], "structure": {"cell": {"a": 5.81, "c": 3.352}, "sites": [["Ni", "3f", 0.4008, 0, 0], ["Ni", "3g", 0.7411, 0, 0.5], ["P", "1a", 0, 0, 0], ["P", "2d", "1/3", "2/3", 0.5]], "relaxed_in": "r²SCAN", "starting_structure": "a measured one from the Crystallography Open Database"}, "values": {"filled_shells": {"Ni 3d": {"electrons_per_atom": 8.8, "centre_eV": -2.71, "lower_mark_eV": -5.0, "upper_mark_eV": -1.3}, "P 3p": {"electrons_per_atom": 3.9, "centre_eV": -6.0, "lower_mark_eV": -8.2, "upper_mark_eV": -2.3}}, "states_at_the_fermi_level_per_eV_per_atom": 0.64, "mean_states_per_eV_per_atom_in_ranges_from_the_fermi_level": {"−1.5 to 0 eV": 0.72, "−0.3 to 0 eV": 0.62, "0 to 0.3 eV": 0.43, "0 to 1.5 eV": 0.51}, "shares_at_the_fermi_level_percent": {"Ni 3d": 69, "P 3p": 22, "the rest": 9}, "states_at_the_fermi_level_per_eV_per_atom_of_its_element": {"Ni 3d": 0.66, "P 3p": 0.43}}, "ground_state": {"method": "r²SCAN", "program": "our DFT code", "energy_above_hull_meV_per_atom": 33, "magnetic_order": "none"}, "notes_on_the_results": {"notes": ["Within 1.5 eV of the Fermi level the density of states, per eV and atom and averaged over about 0.1 eV, is highest (2.26) at the lower end of that range. Within 1.5 eV of the Fermi level it is lowest (0.16) at −0.75 eV.", "The remaining notes are on the crystal's structure and ground state.", "The crystal lies 33 meV per atom above another structure of this formula, one from Alexandria in space group Fm-3m."]}, "run_times": {"this_property": ["Our DFT code, r²SCAN single point with density of states (9 atoms, 539 k-points, 3,380-point k-mesh for the density of states): 43 s on 4 vCPUs (AMD EPYC)."]}}